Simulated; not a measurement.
{"formula": "C13H9MnNO5", "space_group": "Imma", "property": "infrared spectrum", "method": {"name": "r²SCAN+rVV10, from the harmonic vibrations at Γ and the Born charges, with those charges from Berry phases, and with the electronic permittivity in HSE06", "program": "dft", "known_error": "In our tests of r²SCAN on 200 measured infrared and Raman lines of 41 crystals, half of the frequencies were within 1.6% and nine in ten within 7%, soft ones worst, but no intensity was compared with a measurement; none of those tests was on a magnet."}, "notes": ["In our tests HSE06's electronic permittivity was 5% below the measured one in MnO, and 7 to 25% below PBEsol+U's in four oxides.", "By symmetry, the optical modes are 25Ag + 15B1g + 19B2g + 25B3g, seen in Raman spectra alone; 26B1u + 25B2u + 20B3u, seen in infrared spectra alone; and 16Au, seen in neither.", "Only a few kinds of bond are examined in naming a mode's motion, so it may also stretch others.", "The lines are at their harmonic, transverse frequencies, and a negative one is imaginary. Stability away from Γ wasn't calculated. Intensities are areas, averaged over directions and for a mole of the formula as it's written. A relative one has the largest as 100, and is null where symmetry forbids the line. Brackets give the direction of the field that is absorbed. Only the main shares of the kinetic energy are given.", "Harmonic stretches of bonds to H lie several per cent above the real ones.", "The remaining notes are on the crystal's structure and ground state.", "Without a U, the gap in r²SCAN+rVV10 of a compound with moments on an open d shell can be several times too narrow.", "r²SCAN+rVV10 can choose the wrong magnetic order, or give one to a crystal that really has none."], "caution": "Some of these results are doubtful; see the notes after them.", "values": {"infrared_active_lines": 71, "strongest_line_cm-1": 1576, "its_intensity_km_per_mol": 2157, "total_intensity_km_per_mol": 6987, "highest_polar_longitudinal_frequency_cm-1": 3267, "lines": [{"frequency_cm-1": -47, "symmetry": "B1g", "relative_intensity": null, "raman_active": true, "kinetic_energy": "C 74%, H 22%"}, {"frequency_cm-1": 5, "symmetry": "B2g", "relative_intensity": null, "raman_active": true, "kinetic_energy": "C 77%, H 21%", "motion": "turns C₈H₄O₄ groups"}, {"frequency_cm-1": 36, "symmetry": "B3u (∥ a)", "relative_intensity": 0, "raman_active": false, "kinetic_energy": "C 78%"}, {"frequency_cm-1": 52, "symmetry": "B2u (∥ b)", "relative_intensity": 0, "raman_active": false, "kinetic_energy": "C 86%", "motion": "shifts C₈H₄O₄ groups"}, {"frequency_cm-1": 58, "symmetry": "Au", "relative_intensity": null, "raman_active": false, "kinetic_energy": "C 63%, O 27%", "motion": "shifts C₈H₄O₄ groups"}, {"frequency_cm-1": 68, "symmetry": "B1g", "relative_intensity": null, "raman_active": true, "kinetic_energy": "O 67%, C 28%", "motion": "turns C₈H₄O₄ groups"}, {"frequency_cm-1": 69, "symmetry": "B3g", "relative_intensity": null, "raman_active": true, "kinetic_energy": "C 73%, O 17%"}, {"frequency_cm-1": 74, "symmetry": "B1g", "relative_intensity": null, "raman_active": true, "kinetic_energy": "C 69%, H 17%"}, {"frequency_cm-1": 76, "symmetry": "B1u (∥ c)", "relative_intensity": 0, "raman_active": false, "kinetic_energy": "C 79%"}, {"frequency_cm-1": 86, "symmetry": "B3u (∥ a)", "relative_intensity": 0, "raman_active": false, "kinetic_energy": "O 61%, Mn 28%", "motion": "bends C₈H₄O₄ groups"}, {"frequency_cm-1": 87, "symmetry": "B3g", "relative_intensity": null, "raman_active": true, "kinetic_energy": "O 49%, C 34%"}, {"frequency_cm-1": 87, "symmetry": "B2u (∥ b)", "relative_intensity": 0, "raman_active": false, "kinetic_energy": "C 76%"}, {"frequency_cm-1": 92, "symmetry": "B2g", "relative_intensity": null, "raman_active": true, "kinetic_energy": "C 74%", "motion": "shifts C₅H₅ON groups"}, {"frequency_cm-1": 99, "symmetry": "Au", "relative_intensity": null, "raman_active": false, "kinetic_energy": "C 74%, H 18%", "motion": "turns C₅H₅ON groups"}, {"frequency_cm-1": 101, "symmetry": "B2g", "relative_intensity": null, "raman_active": true, "kinetic_energy": "O 50%, C 45%", "motion": "turns C₈H₄O₄ groups"}, {"frequency_cm-1": 103, "symmetry": "B2u (∥ b)", "relative_intensity": 0, "raman_active": false, "kinetic_energy": "O 46%, C 36%"}, {"frequency_cm-1": 117, "symmetry": "B1u (∥ c)", "relative_intensity": 0, "raman_active": false, "kinetic_energy": "C 49%, O 28%, Mn 19%", "motion": "shifts C₈H₄O₄ groups"}, {"frequency_cm-1": 120, "symmetry": "Ag", "relative_intensity": null, "raman_active": true, "kinetic_energy": "C 62%, O 23%", "motion": "shifts C₅H₅ON groups"}, {"frequency_cm-1": 122, "symmetry": "B3g", "relative_intensity": null, "raman_active": true, "kinetic_energy": "O 48%, C 41%", "motion": "turns C₅H₅ON groups"}, {"frequency_cm-1": 128, "symmetry": "B1g", "relative_intensity": null, "raman_active": true, "kinetic_energy": "O 81%, C 16%"}, {"frequency_cm-1": 138, "symmetry": "B3u (∥ a)", "relative_intensity": 0, "raman_active": false, "kinetic_energy": "O 34%, C 31%, Mn 27%"}, {"frequency_cm-1": 143, "symmetry": "Au", "relative_intensity": null, "raman_active": false, "kinetic_energy": "Mn 57%, O 39%"}, {"frequency_cm-1": 144, "symmetry": "B1u (∥ c)", "relative_intensity": 2, "raman_active": false, "kinetic_energy": "O 53%, C 32%"}, {"frequency_cm-1": 165, "symmetry": "B3u (∥ a)", "relative_intensity": 6, "raman_active": false, "kinetic_energy": "Mn 57%, O 39%"}, {"frequency_cm-1": 170, "symmetry": "Au", "relative_intensity": null, "raman_active": false, "kinetic_energy": "O 93%", "motion": "bends C₈H₄O₄ groups"}, {"frequency_cm-1": 170, "symmetry": "Ag", "relative_intensity": null, "raman_active": true, "kinetic_energy": "C 55%, O 39%", "motion": "turns C₈H₄O₄ groups"}, {"frequency_cm-1": 175, "symmetry": "B2u (∥ b)", "relative_intensity": 2, "raman_active": false, "kinetic_energy": "O 61%, C 19%, Mn 17%"}, {"frequency_cm-1": 182, "symmetry": "B2g", "relative_intensity": null, "raman_active": true, "kinetic_energy": "C 54%, N 22%"}, {"frequency_cm-1": 204, "symmetry": "B2g", "relative_intensity": null, "raman_active": true, "kinetic_energy": "O 97%", "motion": "bends C₈H₄O₄ groups"}, {"frequency_cm-1": 211, "symmetry": "B3u (∥ a)", "relative_intensity": 0, "raman_active": false, "kinetic_energy": "C 45%, Mn 20%"}, {"frequency_cm-1": 243, "symmetry": "Au", "relative_intensity": null, "raman_active": false, "kinetic_energy": "O 39%, Mn 31%, C 28%", "motion": "bends C₈H₄O₄ groups"}, {"frequency_cm-1": 246, "symmetry": "B3u (∥ a)", "relative_intensity": 0, "raman_active": false, "kinetic_energy": "O 37%, Mn 34%, C 27%", "motion": "bends C₈H₄O₄ groups"}, {"frequency_cm-1": 248, "symmetry": "B3g", "relative_intensity": null, "raman_active": true, "kinetic_energy": "C 76%, O 19%", "motion": "bends C₈H₄O₄ groups"}, {"frequency_cm-1": 249, "symmetry": "B1u (∥ c)", "relative_intensity": 0, "raman_active": false, "kinetic_energy": "Mn 77%, C 16%"}, {"frequency_cm-1": 265, "symmetry": "B2u (∥ b)", "relative_intensity": 5, "raman_active": false, "kinetic_energy": "Mn 53%, C 27%, O 18%", "motion": "stretches Mn–O"}, {"frequency_cm-1": 267, "symmetry": "B1u (∥ c)", "relative_intensity": 9, "raman_active": false, "kinetic_energy": "Mn 67%, C 21%", "motion": "stretches Mn–O"}, {"frequency_cm-1": 268, "symmetry": "Ag", "relative_intensity": null, "raman_active": true, "kinetic_energy": "C 56%, O 40%", "motion": "bends C₈H₄O₄ groups"}, {"frequency_cm-1": 299, "symmetry": "B1g", "relative_intensity": null, "raman_active": true, "kinetic_energy": "O 49%, C 42%", "motion": "bends C₈H₄O₄ groups"}, {"frequency_cm-1": 318, "symmetry": "B2g", "relative_intensity": null, "raman_active": true, "kinetic_energy": "O 48%, C 43%", "motion": "bends C₈H₄O₄ groups"}, {"frequency_cm-1": 353, "symmetry": "B3g", "relative_intensity": null, "raman_active": true, "kinetic_energy": "O 73%, C 27%", "motion": "bends C₈H₄O₄ groups"}, {"frequency_cm-1": 375, "symmetry": "B2g", "relative_intensity": null, "raman_active": true, "kinetic_energy": "O 63%, C 21%", "motion": "bends C₅H₅ON groups"}, {"frequency_cm-1": 382, "symmetry": "Ag", "relative_intensity": null, "raman_active": true, "kinetic_energy": "O 71%, C 28%", "motion": "bends C₈H₄O₄ groups"}, {"frequency_cm-1": 394, "symmetry": "B3u (∥ a)", "relative_intensity": 5, "raman_active": false, "kinetic_energy": "O 51%, C 18%", "motion": "bends C₅H₅ON groups"}, {"frequency_cm-1": 407, "symmetry": "Au", "relative_intensity": null, "raman_active": false, "kinetic_energy": "C 69%, H 31%", "motion": "bends C₅H₅ON groups"}, {"frequency_cm-1": 414, "symmetry": "B1g", "relative_intensity": null, "raman_active": true, "kinetic_energy": "C 69%, H 30%", "motion": "bends C₅H₅ON groups"}, {"frequency_cm-1": 415, "symmetry": "B3u (∥ a)", "relative_intensity": 0, "raman_active": false, "kinetic_energy": "C 70%, H 29%", "motion": "bends C₈H₄O₄ groups"}, {"frequency_cm-1": 421, "symmetry": "Au", "relative_intensity": null, "raman_active": false, "kinetic_energy": "C 71%, H 28%", "motion": "bends C₈H₄O₄ groups"}, {"frequency_cm-1": 457, "symmetry": "B2u (∥ b)", "relative_intensity": 0, "raman_active": false, "kinetic_energy": "C 62%, H 18%, O 17%", "motion": "bends C₈H₄O₄ groups"}, {"frequency_cm-1": 460, "symmetry": "B1u (∥ c)", "relative_intensity": 0, "raman_active": false, "kinetic_energy": "C 74%, H 21%", "motion": "bends C₈H₄O₄ groups"}, {"frequency_cm-1": 462, "symmetry": "B3g", "relative_intensity": null, "raman_active": true, "kinetic_energy": "O 51%, C 29%", "motion": "bends C₅H₅ON groups"}, {"frequency_cm-1": 464, "symmetry": "B2u (∥ b)", "relative_intensity": 0, "raman_active": false, "kinetic_energy": "C 41%, O 39%", "motion": "bends C₅H₅ON groups"}, {"frequency_cm-1": 521, "symmetry": "B2g", "relative_intensity": null, "raman_active": true, "kinetic_energy": "N 33%, O 25%, C 21%", "motion": "bends C₅H₅ON groups"}, {"frequency_cm-1": 522, "symmetry": "B3u (∥ a)", "relative_intensity": 0, "raman_active": false, "kinetic_energy": "O 33%, N 28%, C 20%", "motion": "bends C₅H₅ON groups"}, {"frequency_cm-1": 524, "symmetry": "B2u (∥ b)", "relative_intensity": 8, "raman_active": false, "kinetic_energy": "O 57%, C 37%", "motion": "bends C₈H₄O₄ groups"}, {"frequency_cm-1": 531, "symmetry": "B1u (∥ c)", "relative_intensity": 2, "raman_active": false, "kinetic_energy": "O 58%, C 37%", "motion": "bends C₈H₄O₄ groups"}, {"frequency_cm-1": 545, "symmetry": "Au", "relative_intensity": null, "raman_active": false, "kinetic_energy": "O 68%, C 29%", "motion": "bends C₈H₄O₄ groups"}, {"frequency_cm-1": 548, "symmetry": "B3u (∥ a)", "relative_intensity": 2, "raman_active": false, "kinetic_energy": "O 68%, C 27%", "motion": "bends C₈H₄O₄ groups"}, {"frequency_cm-1": 566, "symmetry": "B1g", "relative_intensity": null, "raman_active": true, "kinetic_energy": "O 55%, C 36%", "motion": "bends C₈H₄O₄ groups"}, {"frequency_cm-1": 570, "symmetry": "Ag", "relative_intensity": null, "raman_active": true, "kinetic_energy": "C 48%, O 31%, N 16%", "motion": "bends C₅H₅ON groups"}, {"frequency_cm-1": 574, "symmetry": "B1u (∥ c)", "relative_intensity": 1, "raman_active": false, "kinetic_energy": "C 48%, O 30%, N 15%", "motion": "bends C₅H₅ON groups"}, {"frequency_cm-1": 584, "symmetry": "B2g", "relative_intensity": null, "raman_active": true, "kinetic_energy": "O 58%, C 34%", "motion": "bends C₈H₄O₄ groups"}, {"frequency_cm-1": 645, "symmetry": "B2g", "relative_intensity": null, "raman_active": true, "kinetic_energy": "C 90%", "motion": "bends C₈H₄O₄ groups"}, {"frequency_cm-1": 646, "symmetry": "B1g", "relative_intensity": null, "raman_active": true, "kinetic_energy": "C 93%", "motion": "bends C₈H₄O₄ groups"}, {"frequency_cm-1": 653, "symmetry": "B2u (∥ b)", "relative_intensity": 0, "raman_active": false, "kinetic_energy": "C 87%", "motion": "bends C₅H₅ON groups"}, {"frequency_cm-1": 654, "symmetry": "B3g", "relative_intensity": null, "raman_active": true, "kinetic_energy": "C 86%", "motion": "bends C₅H₅ON groups"}, {"frequency_cm-1": 668, "symmetry": "B3u (∥ a)", "relative_intensity": 5, "raman_active": false, "kinetic_energy": "H 53%, C 41%", "motion": "bends C₅H₅ON groups"}, {"frequency_cm-1": 672, "symmetry": "B2g", "relative_intensity": null, "raman_active": true, "kinetic_energy": "H 48%, C 45%", "motion": "bends C₅H₅ON groups"}, {"frequency_cm-1": 695, "symmetry": "B3g", "relative_intensity": null, "raman_active": true, "kinetic_energy": "C 82%", "motion": "bends C₈H₄O₄ groups"}, {"frequency_cm-1": 697, "symmetry": "Ag", "relative_intensity": null, "raman_active": true, "kinetic_energy": "C 83%", "motion": "bends C₈H₄O₄ groups"}, {"frequency_cm-1": 702, "symmetry": "B3g", "relative_intensity": null, "raman_active": true, "kinetic_energy": "C 61%, O 35%", "motion": "bends C₈H₄O₄ groups"}, {"frequency_cm-1": 708, "symmetry": "Ag", "relative_intensity": null, "raman_active": true, "kinetic_energy": "C 59%, O 36%", "motion": "bends C₈H₄O₄ groups"}, {"frequency_cm-1": 740, "symmetry": "B1u (∥ c)", "relative_intensity": 10, "raman_active": false, "kinetic_energy": "C 55%, H 36%", "motion": "bends C₈H₄O₄ groups"}, {"frequency_cm-1": 744, "symmetry": "B2u (∥ b)", "relative_intensity": 1, "raman_active": false, "kinetic_energy": "C 55%, H 35%", "motion": "bends C₈H₄O₄ groups"}, {"frequency_cm-1": 765, "symmetry": "B3u (∥ a)", "relative_intensity": 1, "raman_active": false, "kinetic_energy": "H 48%, C 26%, N 25%", "motion": "bends C₅H₅ON groups"}, {"frequency_cm-1": 771, "symmetry": "B2g", "relative_intensity": null, "raman_active": true, "kinetic_energy": "H 50%, C 25%, N 24%", "motion": "bends C₅H₅ON groups"}, {"frequency_cm-1": 812, "symmetry": "B1g", "relative_intensity": null, "raman_active": true, "kinetic_energy": "H 75%, C 25%", "motion": "bends C₅H₅ON groups"}, {"frequency_cm-1": 816, "symmetry": "B2u (∥ b)", "relative_intensity": 6, "raman_active": false, "kinetic_energy": "O 56%, C 40%", "motion": "bends C₈H₄O₄ groups"}, {"frequency_cm-1": 820, "symmetry": "B1u (∥ c)", "relative_intensity": 1, "raman_active": false, "kinetic_energy": "O 57%, C 39%", "motion": "bends C₈H₄O₄ groups"}, {"frequency_cm-1": 822, "symmetry": "Au", "relative_intensity": null, "raman_active": false, "kinetic_energy": "H 76%, C 24%", "motion": "bends C₅H₅ON groups"}, {"frequency_cm-1": 822, "symmetry": "B3g", "relative_intensity": null, "raman_active": true, "kinetic_energy": "C 83%", "motion": "bends C₈H₄O₄ groups"}, {"frequency_cm-1": 825, "symmetry": "Ag", "relative_intensity": null, "raman_active": true, "kinetic_energy": "C 84%", "motion": "bends C₈H₄O₄ groups"}, {"frequency_cm-1": 853, "symmetry": "Ag", "relative_intensity": null, "raman_active": true, "kinetic_energy": "C 60%, O 30%"}, {"frequency_cm-1": 854, "symmetry": "B2g", "relative_intensity": null, "raman_active": true, "kinetic_energy": "H 78%, C 22%", "motion": "bends C₈H₄O₄ groups"}, {"frequency_cm-1": 854, "symmetry": "B1g", "relative_intensity": null, "raman_active": true, "kinetic_energy": "H 79%, C 21%", "motion": "bends C₈H₄O₄ groups"}, {"frequency_cm-1": 855, "symmetry": "B1u (∥ c)", "relative_intensity": 4, "raman_active": false, "kinetic_energy": "C 59%, O 32%"}, {"frequency_cm-1": 861, "symmetry": "B3g", "relative_intensity": null, "raman_active": true, "kinetic_energy": "C 58%, O 37%", "motion": "stretches C–C symmetrically"}, {"frequency_cm-1": 866, "symmetry": "Ag", "relative_intensity": null, "raman_active": true, "kinetic_energy": "C 56%, O 39%", "motion": "stretches C–C symmetrically"}, {"frequency_cm-1": 894, "symmetry": "B2u (∥ b)", "relative_intensity": 0, "raman_active": false, "kinetic_energy": "C 58%, H 39%", "motion": "bends C₈H₄O₄ groups"}, {"frequency_cm-1": 894, "symmetry": "B1u (∥ c)", "relative_intensity": 0, "raman_active": false, "kinetic_energy": "C 60%, H 37%", "motion": "bends C₈H₄O₄ groups"}, {"frequency_cm-1": 905, "symmetry": "B3u (∥ a)", "relative_intensity": 1, "raman_active": false, "kinetic_energy": "H 71%, C 26%", "motion": "bends C₅H₅ON groups"}, {"frequency_cm-1": 907, "symmetry": "B2g", "relative_intensity": null, "raman_active": true, "kinetic_energy": "H 71%, C 26%", "motion": "bends C₅H₅ON groups"}, {"frequency_cm-1": 965, "symmetry": "B1g", "relative_intensity": null, "raman_active": true, "kinetic_energy": "H 72%, C 28%", "motion": "bends C₅H₅ON groups"}, {"frequency_cm-1": 965, "symmetry": "Au", "relative_intensity": null, "raman_active": false, "kinetic_energy": "H 72%, C 28%", "motion": "bends C₅H₅ON groups"}, {"frequency_cm-1": 989, "symmetry": "B3g", "relative_intensity": null, "raman_active": true, "kinetic_energy": "H 73%, C 27%", "motion": "bends C₈H₄O₄ groups"}, {"frequency_cm-1": 991, "symmetry": "Ag", "relative_intensity": null, "raman_active": true, "kinetic_energy": "H 74%, C 26%", "motion": "bends C₈H₄O₄ groups"}, {"frequency_cm-1": 993, "symmetry": "B3u (∥ a)", "relative_intensity": 0, "raman_active": false, "kinetic_energy": "H 71%, C 29%", "motion": "bends C₈H₄O₄ groups"}, {"frequency_cm-1": 995, "symmetry": "Au", "relative_intensity": null, "raman_active": false, "kinetic_energy": "H 71%, C 29%", "motion": "bends C₈H₄O₄ groups"}, {"frequency_cm-1": 1004, "symmetry": "B3u (∥ a)", "relative_intensity": 0, "raman_active": false, "kinetic_energy": "H 74%, C 26%", "motion": "bends C₅H₅ON groups"}, {"frequency_cm-1": 1005, "symmetry": "B2g", "relative_intensity": null, "raman_active": true, "kinetic_energy": "H 74%, C 25%", "motion": "bends C₅H₅ON groups"}, {"frequency_cm-1": 1032, "symmetry": "B2u (∥ b)", "relative_intensity": 2, "raman_active": false, "kinetic_energy": "C 65%, H 34%", "motion": "bends C₈H₄O₄ groups"}, {"frequency_cm-1": 1032, "symmetry": "B1u (∥ c)", "relative_intensity": 0, "raman_active": false, "kinetic_energy": "C 66%, H 34%", "motion": "bends C₈H₄O₄ groups"}, {"frequency_cm-1": 1041, "symmetry": "B1u (∥ c)", "relative_intensity": 2, "raman_active": false, "kinetic_energy": "C 83%, H 17%", "motion": "stretches C–C symmetrically"}, {"frequency_cm-1": 1046, "symmetry": "Ag", "relative_intensity": null, "raman_active": true, "kinetic_energy": "C 82%, H 17%", "motion": "stretches C–C symmetrically"}, {"frequency_cm-1": 1069, "symmetry": "B1u (∥ c)", "relative_intensity": 0, "raman_active": false, "kinetic_energy": "C 61%, H 39%", "motion": "bends C₅H₅ON groups"}, {"frequency_cm-1": 1069, "symmetry": "Ag", "relative_intensity": null, "raman_active": true, "kinetic_energy": "C 62%, H 38%", "motion": "bends C₅H₅ON groups"}, {"frequency_cm-1": 1096, "symmetry": "B3u (∥ a)", "relative_intensity": 1, "raman_active": false, "kinetic_energy": "H 80%, C 20%", "motion": "bends C₈H₄O₄ groups"}, {"frequency_cm-1": 1096, "symmetry": "Au", "relative_intensity": null, "raman_active": false, "kinetic_energy": "H 80%, C 20%", "motion": "bends C₈H₄O₄ groups"}, {"frequency_cm-1": 1105, "symmetry": "B3g", "relative_intensity": null, "raman_active": true, "kinetic_energy": "H 65%, C 30%", "motion": "bends C₅H₅ON groups"}, {"frequency_cm-1": 1106, "symmetry": "B2u (∥ b)", "relative_intensity": 0, "raman_active": false, "kinetic_energy": "H 65%, C 30%", "motion": "bends C₅H₅ON groups"}, {"frequency_cm-1": 1143, "symmetry": "B3g", "relative_intensity": null, "raman_active": true, "kinetic_energy": "C 53%, H 36%", "motion": "stretches C–C"}, {"frequency_cm-1": 1143, "symmetry": "Ag", "relative_intensity": null, "raman_active": true, "kinetic_energy": "C 50%, H 38%", "motion": "stretches C–C"}, {"frequency_cm-1": 1160, "symmetry": "B1u (∥ c)", "relative_intensity": 0, "raman_active": false, "kinetic_energy": "C 56%, H 27%, O 17%"}, {"frequency_cm-1": 1161, "symmetry": "B2u (∥ b)", "relative_intensity": 0, "raman_active": false, "kinetic_energy": "C 56%, H 27%, O 17%"}, {"frequency_cm-1": 1179, "symmetry": "B3g", "relative_intensity": null, "raman_active": true, "kinetic_energy": "H 55%, C 38%", "motion": "bends C₈H₄O₄ groups"}, {"frequency_cm-1": 1181, "symmetry": "Ag", "relative_intensity": null, "raman_active": true, "kinetic_energy": "H 56%, C 37%"}, {"frequency_cm-1": 1188, "symmetry": "B1u (∥ c)", "relative_intensity": 9, "raman_active": false, "kinetic_energy": "H 78%", "motion": "bends C₅H₅ON groups"}, {"frequency_cm-1": 1190, "symmetry": "B2u (∥ b)", "relative_intensity": 2, "raman_active": false, "kinetic_energy": "H 89%", "motion": "bends C₅H₅ON groups"}, {"frequency_cm-1": 1191, "symmetry": "B3g", "relative_intensity": null, "raman_active": true, "kinetic_energy": "H 89%", "motion": "bends C₅H₅ON groups"}, {"frequency_cm-1": 1195, "symmetry": "Ag", "relative_intensity": null, "raman_active": true, "kinetic_energy": "H 78%", "motion": "bends C₅H₅ON groups"}, {"frequency_cm-1": 1244, "symmetry": "B1u (∥ c)", "relative_intensity": 18, "raman_active": false, "kinetic_energy": "N 49%, O 19%, H 17%", "motion": "stretches N–O"}, {"frequency_cm-1": 1255, "symmetry": "Ag", "relative_intensity": null, "raman_active": true, "kinetic_energy": "N 51%, O 21%", "motion": "stretches N–O"}, {"frequency_cm-1": 1291, "symmetry": "B1g", "relative_intensity": null, "raman_active": true, "kinetic_energy": "H 76%, C 23%", "motion": "bends C₈H₄O₄ groups"}, {"frequency_cm-1": 1292, "symmetry": "B2g", "relative_intensity": null, "raman_active": true, "kinetic_energy": "H 76%, C 24%", "motion": "bends C₈H₄O₄ groups"}, {"frequency_cm-1": 1322, "symmetry": "B2u (∥ b)", "relative_intensity": 0, "raman_active": false, "kinetic_energy": "C 58%, N 34%", "motion": "stretches C–N antisymmetrically"}, {"frequency_cm-1": 1327, "symmetry": "B3g", "relative_intensity": null, "raman_active": true, "kinetic_energy": "C 57%, N 35%", "motion": "stretches C–N antisymmetrically"}, {"frequency_cm-1": 1358, "symmetry": "B2u (∥ b)", "relative_intensity": 6, "raman_active": false, "kinetic_energy": "H 69%, C 26%", "motion": "bends C₅H₅ON groups"}, {"frequency_cm-1": 1359, "symmetry": "B3g", "relative_intensity": null, "raman_active": true, "kinetic_energy": "H 74%, C 24%", "motion": "bends C₅H₅ON groups"}, {"frequency_cm-1": 1369, "symmetry": "B3u (∥ a)", "relative_intensity": 3, "raman_active": false, "kinetic_energy": "C 97%", "motion": "stretches C–C antisymmetrically"}, {"frequency_cm-1": 1370, "symmetry": "Au", "relative_intensity": null, "raman_active": false, "kinetic_energy": "C 97%", "motion": "stretches C–C antisymmetrically"}, {"frequency_cm-1": 1381, "symmetry": "B1u (∥ c)", "relative_intensity": 5, "raman_active": false, "kinetic_energy": "C 61%, O 36%", "motion": "stretches C–O symmetrically"}, {"frequency_cm-1": 1386, "symmetry": "B2u (∥ b)", "relative_intensity": 76, "raman_active": false, "kinetic_energy": "C 58%, O 32%", "motion": "stretches C–O symmetrically"}, {"frequency_cm-1": 1398, "symmetry": "B3g", "relative_intensity": null, "raman_active": true, "kinetic_energy": "C 66%, O 33%", "motion": "stretches C–O symmetrically"}, {"frequency_cm-1": 1412, "symmetry": "Ag", "relative_intensity": null, "raman_active": true, "kinetic_energy": "C 65%, O 34%", "motion": "stretches C–O symmetrically"}, {"frequency_cm-1": 1412, "symmetry": "B3u (∥ a)", "relative_intensity": 0, "raman_active": false, "kinetic_energy": "C 77%, H 21%", "motion": "stretches C–C"}, {"frequency_cm-1": 1414, "symmetry": "Au", "relative_intensity": null, "raman_active": false, "kinetic_energy": "C 77%, H 22%", "motion": "stretches C–C"}, {"frequency_cm-1": 1496, "symmetry": "B1u (∥ c)", "relative_intensity": 12, "raman_active": false, "kinetic_energy": "C 47%, H 44%"}, {"frequency_cm-1": 1499, "symmetry": "Ag", "relative_intensity": null, "raman_active": true, "kinetic_energy": "C 47%, H 43%"}, {"frequency_cm-1": 1511, "symmetry": "B3g", "relative_intensity": null, "raman_active": true, "kinetic_energy": "C 53%, H 36%", "motion": "stretches C–C"}, {"frequency_cm-1": 1511, "symmetry": "B2u (∥ b)", "relative_intensity": 1, "raman_active": false, "kinetic_energy": "C 57%, H 35%", "motion": "stretches C–C"}, {"frequency_cm-1": 1513, "symmetry": "B1u (∥ c)", "relative_intensity": 0, "raman_active": false, "kinetic_energy": "C 67%, H 33%", "motion": "stretches C–C"}, {"frequency_cm-1": 1513, "symmetry": "B2u (∥ b)", "relative_intensity": 0, "raman_active": false, "kinetic_energy": "C 64%, H 33%", "motion": "stretches C–C"}, {"frequency_cm-1": 1540, "symmetry": "B1g", "relative_intensity": null, "raman_active": true, "kinetic_energy": "C 74%, O 25%", "motion": "stretches C–O antisymmetrically"}, {"frequency_cm-1": 1576, "symmetry": "B3u (∥ a)", "relative_intensity": 100, "raman_active": false, "kinetic_energy": "C 74%, O 26%", "motion": "stretches C–O antisymmetrically"}, {"frequency_cm-1": 1581, "symmetry": "B2g", "relative_intensity": null, "raman_active": true, "kinetic_energy": "C 85%", "motion": "stretches C–C"}, {"frequency_cm-1": 1588, "symmetry": "Au", "relative_intensity": null, "raman_active": false, "kinetic_energy": "C 73%, O 27%", "motion": "stretches C–O antisymmetrically"}, {"frequency_cm-1": 1593, "symmetry": "B2u (∥ b)", "relative_intensity": 0, "raman_active": false, "kinetic_energy": "C 74%, N 16%", "motion": "stretches C–C"}, {"frequency_cm-1": 1595, "symmetry": "B3g", "relative_intensity": null, "raman_active": true, "kinetic_energy": "C 74%, N 16%", "motion": "stretches C–C"}, {"frequency_cm-1": 1610, "symmetry": "B1g", "relative_intensity": null, "raman_active": true, "kinetic_energy": "C 93%", "motion": "stretches C–C"}, {"frequency_cm-1": 1632, "symmetry": "B3g", "relative_intensity": null, "raman_active": true, "kinetic_energy": "C 91%", "motion": "stretches C–C antisymmetrically"}, {"frequency_cm-1": 1633, "symmetry": "Ag", "relative_intensity": null, "raman_active": true, "kinetic_energy": "C 91%", "motion": "stretches C–C antisymmetrically"}, {"frequency_cm-1": 1639, "symmetry": "B2g", "relative_intensity": null, "raman_active": true, "kinetic_energy": "C 80%, O 18%", "motion": "stretches C–O antisymmetrically"}, {"frequency_cm-1": 1643, "symmetry": "B1u (∥ c)", "relative_intensity": 3, "raman_active": false, "kinetic_energy": "C 84%", "motion": "stretches C–C"}, {"frequency_cm-1": 1648, "symmetry": "Ag", "relative_intensity": null, "raman_active": true, "kinetic_energy": "C 83%", "motion": "stretches C–C"}, {"frequency_cm-1": 3177, "symmetry": "B1u (∥ c)", "relative_intensity": 0, "raman_active": false, "kinetic_energy": "H 92%", "motion": "stretches C–H"}, {"frequency_cm-1": 3177, "symmetry": "B2u (∥ b)", "relative_intensity": 0, "raman_active": false, "kinetic_energy": "H 92%", "motion": "stretches C–H"}, {"frequency_cm-1": 3178, "symmetry": "B1g", "relative_intensity": null, "raman_active": true, "kinetic_energy": "H 92%", "motion": "stretches C–H"}, {"frequency_cm-1": 3179, "symmetry": "B2g", "relative_intensity": null, "raman_active": true, "kinetic_energy": "H 92%", "motion": "stretches C–H"}, {"frequency_cm-1": 3183, "symmetry": "B1u (∥ c)", "relative_intensity": 0, "raman_active": false, "kinetic_energy": "H 92%", "motion": "stretches C–H"}, {"frequency_cm-1": 3184, "symmetry": "Ag", "relative_intensity": null, "raman_active": true, "kinetic_energy": "H 92%", "motion": "stretches C–H"}, {"frequency_cm-1": 3184, "symmetry": "B3g", "relative_intensity": null, "raman_active": true, "kinetic_energy": "H 92%", "motion": "stretches C–H"}, {"frequency_cm-1": 3185, "symmetry": "B2u (∥ b)", "relative_intensity": 0, "raman_active": false, "kinetic_energy": "H 92%", "motion": "stretches C–H"}, {"frequency_cm-1": 3191, "symmetry": "B3u (∥ a)", "relative_intensity": 2, "raman_active": false, "kinetic_energy": "H 92%", "motion": "stretches C–H"}, {"frequency_cm-1": 3192, "symmetry": "Au", "relative_intensity": null, "raman_active": false, "kinetic_energy": "H 92%", "motion": "stretches C–H"}, {"frequency_cm-1": 3193, "symmetry": "B3g", "relative_intensity": null, "raman_active": true, "kinetic_energy": "H 91%", "motion": "stretches C–H"}, {"frequency_cm-1": 3193, "symmetry": "Ag", "relative_intensity": null, "raman_active": true, "kinetic_energy": "H 91%", "motion": "stretches C–H"}, {"frequency_cm-1": 3220, "symmetry": "B1u (∥ c)", "relative_intensity": 4, "raman_active": false, "kinetic_energy": "H 91%", "motion": "stretches C–H"}, {"frequency_cm-1": 3220, "symmetry": "Ag", "relative_intensity": null, "raman_active": true, "kinetic_energy": "H 91%", "motion": "stretches C–H"}, {"frequency_cm-1": 3266, "symmetry": "B2u (∥ b)", "relative_intensity": 0, "raman_active": false, "kinetic_energy": "H 92%", "motion": "stretches C–H"}, {"frequency_cm-1": 3266, "symmetry": "B3g", "relative_intensity": null, "raman_active": true, "kinetic_energy": "H 92%", "motion": "stretches C–H"}, {"frequency_cm-1": 3267, "symmetry": "B1u (∥ c)", "relative_intensity": 0, "raman_active": false, "kinetic_energy": "H 91%", "motion": "stretches C–H"}, {"frequency_cm-1": 3267, "symmetry": "Ag", "relative_intensity": null, "raman_active": true, "kinetic_energy": "H 91%", "motion": "stretches C–H"}]}, "structure": {"cell": {"a": 7.184, "b": 19.56, "c": 9.202}, "sites": [["N", "4e", 0, 0.25, 0.5176], ["H", "4e", 0, 0.25, 0.9331], ["H", "8h", 0, 0.1455, 0.5191], ["H", "8h", 0, 0.14, 0.7937], ["H", "16j", 0.2033, 0.0605, 0.455], ["Mn", "4c", 0.25, 0.25, 0.25], ["C", "4e", 0, 0.25, 0.8157], ["C", "8h", 0, 0.0678, 0.0483], ["C", "8h", 0, 0.1413, 0.0957], ["C", "8h", 0, 0.1897, 0.5889], ["C", "8h", 0, 0.1889, 0.7385], ["C", "16j", 0.1677, 0.0335, 0.0242], ["O", "4e", 0, 0.25, 0.3736], ["O", "16j", 0.156, 0.1699, 0.1118]], "relaxed_in": "r²SCAN+rVV10", "starting_structure": "a measured one from the Crystallography Open Database"}, "ground_state": {"method": "r²SCAN+rVV10", "program": "dft", "energy_above_hull_meV_per_atom": 252, "magnetic_order": "antiferromagnetic"}, "notes_on_the_results": {"notes": ["The Born charges, as means over directions and each element's atoms, are 0.83 for N, 0.12 for H, 2.55 for Mn, 0.23 for C and −1.49 for O. A line's dipole needn't follow from the mean Born charges, since their principal values run from −0.27 to 2.70 for N, from −0.71 to 2.78 for C and from −2.69 to −0.49 for O.", "The lowest vibration at Γ, at 47i cm⁻¹, is too near zero to tell whether the crystal would distort."]}, "run_times": {"this_property": ["r²SCAN+rVV10 finite-difference Γ-point phonons with their ground state (58 atoms, 48 k-points, spin-polarised): 1.7 h on 16 vCPUs (Intel Xeon).", "r²SCAN+rVV10 single point with Berry-phase polarisation, 57 runs (58 atoms, 6×6×6 k-mesh, spin-polarised): 47 s to 8.2 min each on 16 vCPUs, summing to 4.0 h.", "HSE06 single point (58 atoms, 16 k-points, spin-polarised): 1.7 min on 16 vCPUs (Intel Xeon).", "HSE06 DFPT permittivity and Born charges with their ground state (58 atoms, 16 k-points, further k-points of its own for the field's response, spin-polarised): 13 min on 32 vCPUs (Intel Xeon).", "Together these used 99 vCPU-hours."]}}